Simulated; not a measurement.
{"material": "amorphous Sc₀.₉Si₀.₁O₀.₉₄N₀.₄ on GaN", "family": "amorphous insulators on GaN and silicon carbide", "design": {"channel": "GaN", "host": "Sc", "guest": "Si", "share": 0.1, "nitrogen": 0.3}, "what": "one cell of amorphous Sc₀.₉Si₀.₁O₀.₉₄N₀.₄", "formula": "Sc44N20O46Si5", "method": "Quenched from the melt with the learned potential PET-MAD, which also gave the vibrations, and relaxed with its cell in r²SCAN (our DFT code). The gap with vibrations is from one snapshot, so its difference from the gap at rest is noisy. A gap is at Γ. It passes over one filled level for every 20 anions, and up to as many empty ones that are spread over fewer than ten atoms. The optical permittivity is from r²SCAN in VASP.", "check_against_measurements": {"summary": "Barriers for holes were compared with 18 photoemission values from three groups, mostly of simple oxides on GaN. A change of insulator within one group's values was 0.63 eV off, against 1.03 eV for predicting no change, but among the metal oxides alone it was hardly better than predicting no change. Barriers for electrons failed the same check (1.6 eV off, no better than no change), and oxynitrides, the interface's own dipole and the other properties are unchecked.", "properties": {"barrier for holes": {"bar": "missed, with an error in a change of 0.63 eV, where 0.5 was allowed and predicting no change gives 1.03", "least_change_taken_as_resolved": "0.65 eV"}}, "failed": {"barrier for electrons": "an error in a change of 1.63 eV, against a bar of 0.50 and 1.60 for predicting no change"}}, "known_limit": "Against 12 measured cases on GaN and SiC, ten of this method's conduction edges were within about 0.8 eV, as often high as low. MgO's was about 3 eV too low, and that of an oxide of Al and Ti 1.5 eV too high. So a change in the barrier for electrons between insulators was no better than predicting none.", "caveats": ["By our own rule, a cell is partly crystallised if its cations' strongest Bragg peak is over half a perfect crystal's. Glassy ones have 0.15 to 0.4 of it, and some lie between.", "The hybrid's gaps of these glasses can miss those of real films by about 2 eV either way. Silica's is 9.9 eV against a measured 8.9 (Afanas'ev and Stesmans, 2000), and MgO's barriers on GaN are 2.3 eV for holes and 0.1 for electrons, against a measured 1.2 and 2.8 (Supardan and colleagues, 2019)."], "quench_ps": 14.1, "partly_crystallised": false, "gap_ev": {"r2scan": 3.116, "hse06": 4.074, "dielectric_dependent_pbe0": 4.477, "dielectric_dependent_pbe0_with_vibrations": 4.241}, "cations": {"Sc": {"anions_around": 5.523, "median_bond_angstrom": 2.122}, "Si": {"anions_around": 4.0, "median_bond_angstrom": 1.681}}, "largest_force_left_ev_angstrom": 0.019, "structure_from_learned_potential": {"lattice_angstrom": [[11.45, 0.0, 0.0], [0.0, 11.45, 0.0], [0.0, 0.0, 11.45]], "sites_fractional": [["N", 0.7055, 0.4481, 0.92], ["Sc", 0.9252, 0.6759, 0.6103], ["Sc", 0.4566, 0.924, 0.6276], ["O", 0.5673, 0.5317, 0.6695], ["Si", 0.6138, 0.0726, 0.325], ["N", 0.8816, 0.8486, 0.5644], ["Si", 0.2045, 0.1868, 0.9153], ["Sc", 0.9542, 0.7767, 0.1221], ["O", 0.9672, 0.4511, 0.8392], ["N", 0.3095, 0.2365, 0.0043], ["N", 0.7355, 0.0802, 0.2335], ["O", 0.9934, 0.6656, 0.9751], ["O", 0.6223, 0.998, 0.4473], ["O", 0.1579, 0.9381, 0.3272], ["N", 0.8861, 0.3371, 0.0972], ["Sc", 0.5092, 0.3632, 0.3885], ["Sc", 0.6177, 0.3933, 0.7651], ["O", 0.7129, 0.3205, 0.6203], ["O", 0.266, 0.6079, 0.9112], ["Sc", 0.9791, 0.3356, 0.2458], ["Sc", 0.5972, 0.6358, 0.5109], ["Sc", 0.0834, 0.023, 0.1278], ["Sc", 0.7249, 0.2806, 0.2527], ["Si", 0.8706, 0.041, 0.2728], ["Sc", 0.7626, 0.2767, 0.9752], ["O", 0.9729, 0.1293, 0.224], ["Sc", 0.2421, 0.8263, 0.2159], ["Sc", 0.6408, 0.6751, 0.7585], ["Sc", 0.9747, 0.1736, 0.4834], ["O", 0.6434, 0.8535, 0.102], ["N", 0.4407, 0.4338, 0.0132], ["O", 0.3094, 0.0526, 0.5899], ["O", 0.5799, 0.6396, 0.1062], ["O", 0.255, 0.0857, 0.8278], ["N", 0.1028, 0.7048, 0.1977], ["Sc", 0.8446, 0.5697, 0.894], ["O", 0.2446, 0.9661, 0.1065], ["O", 0.4332, 0.3374, 0.7788], ["O", 0.0584, 0.7221, 0.4562], ["Sc", 0.6054, 0.4536, 0.0826], ["N", 0.5989, 0.7909, 0.6187], ["Sc", 0.0113, 0.3337, 0.9629], ["N", 0.6504, 0.7419, 0.3645], ["O", 0.0707, 0.7006, 0.7101], ["Sc", 0.6325, 0.0649, 0.8128], ["N", 0.6024, 0.2101, 0.3763], ["N", 0.9937, 0.9513, 0.7707], ["O", 0.3039, 0.5765, 0.1507], ["Sc", 0.5389, 0.8172, 0.2516], ["Sc", 0.3904, 0.1976, 0.6551], ["Sc", 0.7513, 0.5862, 0.3042], ["Sc", 0.3955, 0.477, 0.6187], ["N", 0.8142, 0.0786, 0.6484], ["O", 0.7623, 0.5696, 0.4891], ["O", 0.4869, 0.6791, 0.8593], ["Sc", 0.9996, 0.8837, 0.4211], ["O", 0.2339, 0.4606, 0.7012], ["Sc", 0.4809, 0.2453, 0.9578], ["Sc", 0.2372, 0.3575, 0.4118], ["O", 0.2294, 0.5495, 0.4338], ["O", 0.3508, 0.643, 0.6403], ["Si", 0.6938, 0.7214, 0.0632], ["Sc", 0.8656, 0.424, 0.4977], ["N", 0.6472, 0.4417, 0.2666], ["O", 0.8667, 0.2857, 0.3771], ["Sc", 0.1459, 0.5991, 0.0482], ["Sc", 0.2981, 0.3856, 0.1252], ["O", 0.1338, 0.4152, 0.2666], ["O", 0.9198, 0.9063, 0.25], ["O", 0.2633, 0.8369, 0.6253], ["O", 0.9011, 0.2205, 0.876], ["O", 0.9168, 0.5044, 0.3228], ["Sc", 0.3294, 0.7363, 0.7857], ["O", 0.6205, 0.2536, 0.0857], ["Sc", 0.0632, 0.4217, 0.6951], ["O", 0.8113, 0.6198, 0.7323], ["Sc", 0.1893, 0.678, 0.5775], ["O", 0.403, 0.8084, 0.0377], ["O", 0.1576, 0.4282, 0.0202], ["Sc", 0.4148, 0.6191, 0.0149], ["O", 0.004, 0.5222, 0.5582], ["O", 0.4727, 0.5322, 0.4481], ["O", 0.8018, 0.6763, 0.1439], ["Sc", 0.2037, 0.0531, 0.4522], ["N", 0.0584, 0.0144, 0.5539], ["Sc", 0.2856, 0.4211, 0.868], ["O", 0.211, 0.8569, 0.8599], ["N", 0.3796, 0.3173, 0.5228], ["Sc", 0.1781, 0.9682, 0.705], ["N", 0.9671, 0.3007, 0.6047], ["Sc", 0.0728, 0.5851, 0.3387], ["O", 0.645, 0.232, 0.8392], ["O", 0.0867, 0.145, 0.9894], ["O", 0.3796, 0.7587, 0.3045], ["O", 0.1537, 0.2926, 0.8321], ["O", 0.8746, 0.0382, 0.4139], ["Sc", 0.93, 0.0428, 0.912], ["Sc", 0.7133, 0.8582, 0.4966], ["Sc", 0.6617, 0.1495, 0.5504], ["Sc", 0.8455, 0.2437, 0.7127], ["O", 0.1384, 0.2093, 0.4125], ["Sc", 0.3325, 0.9658, 0.9556], ["N", 0.5111, 0.0409, 0.9519], ["N", 0.997, 0.9145, 0.0179], ["Sc", 0.3597, 0.5836, 0.3214], ["O", 0.4328, 0.8888, 0.795], ["O", 0.756, 0.0532, 0.954], ["Si", 0.9259, 0.9725, 0.6388], ["Sc", 0.0456, 0.8043, 0.8656], ["Sc", 0.5403, 0.8365, 0.9333], ["O", 0.3665, 0.3861, 0.2894], ["N", 0.5351, 0.0903, 0.6597], ["Sc", 0.6368, 0.0383, 0.0821], ["N", 0.7117, 0.7333, 0.9198], ["O", 0.5213, 0.0011, 0.2432]]}, "structure_after_r2scan": {"lattice_angstrom": [[11.199, -0.175, 0.536], [-0.175, 11.572, -0.044], [0.536, -0.044, 11.347]], "sites_fractional": [["N", 0.7085, 0.4392, 0.9438], ["Sc", 0.9568, 0.7084, 0.6228], ["Sc", 0.4919, 0.927, 0.6269], ["O", 0.5683, 0.5312, 0.6855], ["Si", 0.5934, 0.0697, 0.3509], ["N", 0.9027, 0.862, 0.555], ["Si", 0.1943, 0.1875, 0.9126], ["Sc", 0.9313, 0.777, 0.1365], ["O", 0.9625, 0.4433, 0.8229], ["N", 0.2772, 0.2565, 0.0088], ["N", 0.7223, 0.0623, 0.2462], ["O", 0.9813, 0.6678, 0.9842], ["O", 0.5808, 0.954, 0.4403], ["O", 0.2138, 0.9203, 0.3412], ["N", 0.8711, 0.2971, 0.1046], ["Sc", 0.5074, 0.3515, 0.3633], ["Sc", 0.5772, 0.4055, 0.8173], ["O", 0.7717, 0.3244, 0.6226], ["O", 0.2504, 0.5862, 0.9154], ["Sc", 0.9739, 0.3802, 0.2268], ["Sc", 0.5822, 0.6395, 0.5191], ["Sc", 0.0611, 0.031, 0.113], ["Sc", 0.7411, 0.2616, 0.247], ["Si", 0.8456, 0.0168, 0.3036], ["Sc", 0.7421, 0.2668, 0.9748], ["O", 0.9782, 0.0784, 0.2735], ["Sc", 0.2543, 0.823, 0.196], ["Sc", 0.6408, 0.6777, 0.7567], ["Sc", 0.9963, 0.1749, 0.4616], ["O", 0.6105, 0.8426, 0.1234], ["N", 0.4474, 0.4378, 0.9642], ["O", 0.3384, 0.0619, 0.5821], ["O", 0.5423, 0.618, 0.1392], ["O", 0.252, 0.0796, 0.8368], ["N", 0.091, 0.7249, 0.2065], ["Sc", 0.8377, 0.5696, 0.9007], ["O", 0.2171, 0.9646, 0.0992], ["O", 0.4254, 0.3372, 0.7319], ["O", 0.0992, 0.7377, 0.4696], ["Sc", 0.5843, 0.4414, 0.1011], ["N", 0.6215, 0.7925, 0.6218], ["Sc", 0.9976, 0.3268, 0.9577], ["N", 0.6499, 0.7341, 0.371], ["O", 0.091, 0.6776, 0.7274], ["Sc", 0.5941, 0.0687, 0.829], ["N", 0.5951, 0.2002, 0.4172], ["N", 0.0049, 0.9396, 0.7607], ["O", 0.286, 0.572, 0.146], ["Sc", 0.5376, 0.8369, 0.3016], ["Sc", 0.4424, 0.2019, 0.6021], ["Sc", 0.7396, 0.5748, 0.307], ["Sc", 0.4033, 0.4685, 0.6011], ["N", 0.8871, 0.1125, 0.639], ["O", 0.7362, 0.5462, 0.4818], ["O", 0.4545, 0.6995, 0.8377], ["Sc", 0.038, 0.8806, 0.4059], ["O", 0.2511, 0.4957, 0.7069], ["Sc", 0.4588, 0.2193, 0.011], ["Sc", 0.1994, 0.3546, 0.445], ["O", 0.2459, 0.5595, 0.4166], ["O", 0.3881, 0.6492, 0.5896], ["Si", 0.655, 0.7092, 0.0847], ["Sc", 0.8611, 0.4317, 0.4948], ["N", 0.665, 0.4203, 0.2553], ["O", 0.8792, 0.2904, 0.3704], ["Sc", 0.1278, 0.6032, 0.0563], ["Sc", 0.2595, 0.3927, 0.1396], ["O", 0.1373, 0.4102, 0.2878], ["O", 0.8798, 0.8783, 0.295], ["O", 0.3054, 0.8446, 0.6213], ["O", 0.886, 0.2162, 0.8711], ["O", 0.9203, 0.5269, 0.3072], ["Sc", 0.2953, 0.692, 0.7547], ["O", 0.6062, 0.2319, 0.1109], ["Sc", 0.0766, 0.4915, 0.6819], ["O", 0.8256, 0.6451, 0.7471], ["Sc", 0.2786, 0.7311, 0.4866], ["O", 0.3752, 0.7986, 0.0435], ["O", 0.0898, 0.4337, 0.0689], ["Sc", 0.4062, 0.6124, 0.9942], ["O", 0.9861, 0.5541, 0.54], ["O", 0.4912, 0.5175, 0.4233], ["O", 0.7752, 0.6709, 0.1419], ["Sc", 0.2469, 0.0618, 0.4341], ["N", 0.0908, 0.0149, 0.535], ["Sc", 0.2992, 0.4058, 0.8555], ["O", 0.2181, 0.8437, 0.8455], ["N", 0.3663, 0.322, 0.498], ["Sc", 0.2015, 0.971, 0.6936], ["N", 0.0408, 0.3329, 0.5659], ["Sc", 0.0803, 0.5961, 0.3593], ["O", 0.5906, 0.2372, 0.8727], ["O", 0.0625, 0.1427, 0.9781], ["O", 0.3773, 0.7493, 0.3219], ["O", 0.1522, 0.2917, 0.8302], ["O", 0.813, 0.0422, 0.4435], ["Sc", 0.9104, 0.0384, 0.8972], ["Sc", 0.7344, 0.8575, 0.4841], ["Sc", 0.7235, 0.1628, 0.5578], ["Sc", 0.9137, 0.2752, 0.7035], ["O", 0.1651, 0.1966, 0.3809], ["Sc", 0.3197, 0.9552, 0.9472], ["N", 0.478, 0.0447, 0.9947], ["N", 0.9643, 0.9159, 0.0215], ["Sc", 0.392, 0.5716, 0.2917], ["O", 0.475, 0.9268, 0.8059], ["O", 0.727, 0.0381, 0.9412], ["Si", 0.958, 0.9822, 0.6269], ["Sc", 0.0448, 0.8051, 0.8704], ["Sc", 0.5281, 0.8341, 0.9409], ["O", 0.4119, 0.3945, 0.2249], ["N", 0.5793, 0.0923, 0.6529], ["Sc", 0.6148, 0.0333, 0.1013], ["N", 0.6643, 0.7101, 0.9378], ["O", 0.4921, 0.0239, 0.2638]]}, "run_times": ["r²SCAN and HSE06 on the channel's crystal in our DFT code (4 atoms): 11 s on 16 vCPUs (Intel Xeon).", "melt, quench and vibrations of the glass with PET-MAD, 6 runs (115 atoms): 1,202 to 2,734 s each on 4 vCPUs (AMD EPYC, Intel Xeon).", "r²SCAN relaxation of the glass in our DFT code, 6 runs (115 atoms): 182 to 489 s each on 16 vCPUs (AMD EPYC, Intel Xeon).", "levels of the glass in our DFT code, once with HSE06 and twice with dielectric-dependent PBE0, 6 runs (115 atoms): 258 to 434 s each on 16 vCPUs (AMD EPYC, Intel Xeon).", "melt and quench of the insulator on the channel with PET-MAD, 10 runs (293 atoms): 657 to 1,912 s each on 16 vCPUs (AMD EPYC, Intel Xeon).", "r²SCAN relaxation of the stack in our DFT code, 10 runs (383 atoms): 375 to 748 s each on 16 vCPUs (AMD EPYC, Intel Xeon)."]}